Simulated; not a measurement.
{"subject": "A step of wet etching: the Si–N bond of SiF₃–NHSiH₃, attacked in water by OH⁻, with 2 further water molecules", "context": "The cluster is a free molecule that stands for one site of silicon nitride, with no lattice to hold it. The etchant is met in TMAH, KOH and ammonia baths. Clusters and etchants are crossed systematically, so this needn't be a workable etch, and one step's rate isn't a film's etch rate.", "cluster_smiles": "F[Si:1](F)(F)[NH:2][SiH3]", "etchant_smiles": "[OH-:3]", "numbered_atoms": "1 is the centre, 2 leaves it, and 3 or an atom like it attacks. Protons on N, O, S and halogens are free to move, so the names are of the starting forms.", "total_charge": -1, "method": {"search": "A learned potential (OrbMol-v2), with a correction for the solvent that we fitted to DFT, searched at random for the complexes, intermediates and saddles, with protons passing directly or by way of the other molecules. It kept only paths on which the named etchant breaks the named bond, though a water may bind the centre too, and which leave the cluster's other bonds whole. So an attack by another of the molecules, on another bond or on a capping group may be faster. Most of that search ran on a quicker network that we taught to copy the potential, which then refined the lowest. All structures are closed shells, so no path by way of radicals, or of the solid's own electrons and holes, was searched.", "structures_and_vibrations": "B3LYP-D4 in PySCF, in a C-PCM continuum of water with SMD's radii (but at least 2 Å for metals), then converged the lowest candidates, followed each saddle downhill to both its ends by relaxations in short steps, and gave the vibrations, by differences of its forces. Its basis is def2-SVP on H to F, and def2-TZVP on heavier atoms without the main groups' f functions, with diffuse functions on N, chalcogens and halogens. Every structure, vibration and energy here is from DFT or beyond. ", "energies": "Final energies are single points by PySCF, in the def2-TZVPD basis with density fitting, in SMD's continuum of water at 25 °C, with SMD18's radii for Br and I and at least 2 Å for each metal. Elements past Kr have def2's scalar-relativistic core potentials, and there is no other relativity, no spin–orbit coupling and no counterpoise correction. The second continuum is C-PCM, with 1.2 times the van der Waals radii (1.32 Å for H, and at least 2.4 Å for metals) and no surface tensions. The values in a vacuum are on the same structures. There most ions with two or more negative charges don't bind their last electrons, which only the basis holds in. CCSD(T) is a composite estimate of its basis limit in a vacuum, with ωB97M-V's solvation energy added: Hartree–Fock in quadruple zeta, MP2's correlation extrapolated from triple and quadruple zeta (both by PySCF), and Psi4's DLPNO-CCSD(T) less its local MP2 in triple zeta, with its normal cut-offs, but for a tight one on pairs and looser ones on triples. The bases are jun-cc-pV(n+d)Z for H, B to F and Al to Cl, cc-pwCVnZ for the d block, and aug-cc-pwCVnZ less its highest diffuse shell for the heavier p block, with core potentials from Cu on. The d block's outer cores and the heavier p block's d shells are correlated, and other cores are frozen. On 14 small reactions of ours, the local approximation was 0.014 eV (0.6% of their mean size) from canonical CCSD(T) on average, and at most 0.04 eV (3%), and bound every complex a little too weakly.", "charges_and_bond_orders": "Charges, Wiberg's bond orders (both in intrinsic atomic orbitals) and frontier levels are ωB97M-V's in SMD. Atoms are numbered by their lines in that point's own structure, and angles are in degrees.", "free_energies": "A free energy adds to each method's energy the zero-point and thermal terms of a rigid rotor and harmonic oscillator, with Grimme's free-rotor entropy for soft modes, at 1 mol/L. Each state is the lowest arrangement that was found for it, with no symmetry number or entropy of conformers, so values are for one bond. Changes of conformer and of hydrogen bonds, the moves of protons away from an intermediate's centre or within the reactants' and products' complexes, and a metal's uptake of water are all taken to be fast.", "barriers_and_rates": "The barrier is the largest rise in free energy along the path, from the separate reactants, their complex, or any intermediate that is reached before that rise's top. B3LYP-D4, with estimated thermal terms, judges which minima off the path are so reached. But where such a minimum seemed deep enough to raise the barrier, and its way in lay within about 30 kJ/mol of that top, ωB97M-V at 25 °C settles it for all methods. Every method's barrier is along the path that is lowest by ωB97M-V, which needn't be its own lowest. Rates are Eyring's, with no tunnelling or recrossing. The continuum is that of pure water at 25 °C at every temperature, which is a rough stand-in for a hot or concentrated bath, and its own entropy is counted in the energy. Bringing molecules together costs a gas's entropy here, so a barrier from the separate reactants probably grows too fast with temperature, by roughly 15 kJ/mol in 100 K, and these rates give no reliable activation energy."}, "known_errors": "These calculations missed their check against measurements, in every method. On 31 measured rates of molecules in water, ωB97M-V's barriers are 13 kJ/mol (17%) off on average, which is over a hundredfold in rate. It orders 49 of 53 clearly different pairs of molecules' rates rightly, but its differences are about as far off as the measured ones are large. Against 19 etch rates of Si, Ge and their compounds, each taken as one site's barrier, it's 27 kJ/mol (30%) off, and orders only 16 of 21 clear pairs rightly, so it doesn't predict selectivities. Its 22 activation energies are 30 kJ/mol (51%) too low on average. No molecule tested an oxidation, fluoride's attack on Si, or any bond of Si or Ge but Si–O, and nothing tested HfO₂, ZrO₂, a low-k film or any III–V compound but AlN. For Si–N bonds, ωB97M-V's barriers are 38 kJ/mol (40%) too low on average against six etch rates of silicon nitride, and they wrongly make it faster than silica in dilute HF. Water's own path also runs in such a bath, so a barrier above water's doesn't mean that this etchant slows the step. In our own tests, three new searches in place of the one, with an earlier and less thorough way of following them up, moved 102 barriers by 4 kJ/mol (6%) on average, 13 of them by over 10, and by at most 26. Converging and vibrating the structures again in a triple-zeta basis on every atom moved 21 smaller cases' barriers by 1.2 kJ/mol (1.4%) on average, and by at most 4. The forces leave out the grid's response. Adding it, on a finer grid, moved 34 structures' free energies by 0.3 kJ/mol on average (0.4% of a typical barrier), and by at most 3.", "separate_reactants": {"about": "The zero of every level is the cluster alone at 1 mol/L, and the etchant together with its waters at 1 mol/L, each in the continuum.", "cluster": {"centre": "Si2", "centre's_charge": 2.09, "centre's_neighbours": [{"atoms": "Si2–N5", "group": "NH(Si), which leaves", "length_ang": 1.665, "bond_order": 0.86, "charge": -1.22, "hydrogen_bonds_accepted": 0}, {"atoms": "Si2–F1", "group": "F", "length_ang": 1.595, "bond_order": 0.65, "charge": -0.57, "hydrogen_bonds_accepted": 0, "angle_from_the_leaving_atom": 115}, {"atoms": "Si2–F3", "group": "F", "length_ang": 1.59, "bond_order": 0.65, "charge": -0.57, "hydrogen_bonds_accepted": 0, "angle_from_the_leaving_atom": 111}, {"atoms": "Si2–F4", "group": "F", "length_ang": 1.592, "bond_order": 0.65, "charge": -0.57, "hydrogen_bonds_accepted": 0, "angle_from_the_leaving_atom": 113}], "highest_filled_eV": -10.574, "lowest_empty_eV": 0.729, "imaginary_modes_counted_as_real_per_cm": ["52i"]}, "etchant_with_its_waters": {"molecules": "OH⁻ + 2 H₂O", "highest_filled_eV": -9.597}}, "mechanism": "associative: the centre takes a new group, and the bond breaks afterwards", "lowest_path_found": [{"point": "the reactants' complex", "molecules": "Si₂H₃NF₃⁻ + 3 H₂O", "free_energy_at_25_C_kJ_per_mol": {"ωB97M-V": -3.1, "PBE0-D3(BJ)": -5.2, "r²SCAN-D4": -5.4, "LC-ωPBE-D3(BJ)": 2.5, "CCSD(T)": -5.2, "ωB97M-V in C-PCM": -13.1}, "energy_without_thermal_terms_by_ωB97M-V_kJ_per_mol": -64.0, "centre": "Si2", "centre's_charge": 1.98, "centre's_neighbours": [{"atoms": "Si2–N5", "group": "N(Si), which leaves", "length_ang": 1.617, "bond_order": 1.07, "charge": -1.4, "hydrogen_bonds_accepted": 2}, {"atoms": "Si2–F1", "group": "F", "length_ang": 1.616, "bond_order": 0.61, "charge": -0.59, "hydrogen_bonds_accepted": 0, "angle_from_the_leaving_atom": 118}, {"atoms": "Si2–F3", "group": "F", "length_ang": 1.613, "bond_order": 0.61, "charge": -0.59, "hydrogen_bonds_accepted": 0, "angle_from_the_leaving_atom": 113}, {"atoms": "Si2–F4", "group": "F", "length_ang": 1.617, "bond_order": 0.61, "charge": -0.59, "hydrogen_bonds_accepted": 0, "angle_from_the_leaving_atom": 117}]}, {"point": "saddle 1", "what": "Between the two ends of its descents, Si2–O9 forms and H17 moves from O9 to O7.", "unstable_mode_per_cm": "58i", "that_mode_mostly_changes": ["Si2–O9"], "free_energy_at_25_C_kJ_per_mol": {"ωB97M-V": 20.7, "PBE0-D3(BJ)": 21.0, "r²SCAN-D4": 15.2, "LC-ωPBE-D3(BJ)": 25.1, "CCSD(T)": 23.2, "ωB97M-V in C-PCM": 12.6}, "energy_without_thermal_terms_by_ωB97M-V_kJ_per_mol": -33.2, "centre": "Si2", "centre's_charge": 2.04, "centre's_neighbours": [{"atoms": "Si2–N5", "group": "NH(Si), which leaves", "length_ang": 1.659, "bond_order": 0.89, "charge": -1.24, "hydrogen_bonds_accepted": 0}, {"atoms": "Si2–F1", "group": "F", "length_ang": 1.61, "bond_order": 0.62, "charge": -0.58, "hydrogen_bonds_accepted": 0, "angle_from_the_leaving_atom": 107}, {"atoms": "Si2–F3", "group": "F", "length_ang": 1.597, "bond_order": 0.64, "charge": -0.57, "hydrogen_bonds_accepted": 0, "angle_from_the_leaving_atom": 117}, {"atoms": "Si2–F4", "group": "F", "length_ang": 1.598, "bond_order": 0.64, "charge": -0.57, "hydrogen_bonds_accepted": 0, "angle_from_the_leaving_atom": 118}, {"atoms": "Si2–O9", "group": "OH₂", "length_ang": 2.934, "bond_order": 0.07, "charge": -0.85, "hydrogen_bonds_accepted": 0, "angle_from_the_leaving_atom": 80}]}, {"point": "intermediate 1", "what": "an adduct", "molecules": "Si₂H₅NOF₃⁻ + 2 H₂O", "free_energy_at_25_C_kJ_per_mol": {"ωB97M-V": -86.1, "PBE0-D3(BJ)": -78.6, "r²SCAN-D4": -82.7, "LC-ωPBE-D3(BJ)": -83.5, "CCSD(T)": -82.1, "ωB97M-V in C-PCM": -96.0}, "energy_without_thermal_terms_by_ωB97M-V_kJ_per_mol": -159.4, "centre": "Si2", "centre's_charge": 1.96, "centre's_neighbours": [{"atoms": "Si2–N5", "group": "NH(Si), which leaves", "length_ang": 1.737, "bond_order": 0.73, "charge": -1.19, "hydrogen_bonds_accepted": 1}, {"atoms": "Si2–F1", "group": "F", "length_ang": 1.73, "bond_order": 0.47, "charge": -0.65, "hydrogen_bonds_accepted": 0, "angle_from_the_leaving_atom": 90}, {"atoms": "Si2–F3", "group": "F", "length_ang": 1.701, "bond_order": 0.5, "charge": -0.66, "hydrogen_bonds_accepted": 0, "angle_from_the_leaving_atom": 92}, {"atoms": "Si2–F4", "group": "F", "length_ang": 1.648, "bond_order": 0.58, "charge": -0.61, "hydrogen_bonds_accepted": 0, "angle_from_the_leaving_atom": 120}, {"atoms": "Si2–O7", "group": "OH", "length_ang": 1.684, "bond_order": 0.68, "charge": -0.88, "hydrogen_bonds_accepted": 1, "angle_from_the_leaving_atom": 125}]}, {"point": "saddle 2", "what": "Between the two ends of its descents, H17 moves from O9 to N5.", "unstable_mode_per_cm": "833i", "that_mode_mostly_changes": ["O9–H17", "N5–H17"], "free_energy_at_25_C_kJ_per_mol": {"ωB97M-V": -22.3, "PBE0-D3(BJ)": -26.7, "r²SCAN-D4": -33.6, "LC-ωPBE-D3(BJ)": -25.7, "CCSD(T)": -17.7, "ωB97M-V in C-PCM": -31.9}, "energy_without_thermal_terms_by_ωB97M-V_kJ_per_mol": -82.7, "centre": "Si2", "centre's_charge": 1.98, "centre's_neighbours": [{"atoms": "Si2–N5", "group": "NH₂(Si), which leaves", "length_ang": 1.917, "bond_order": 0.5, "charge": -1.05, "hydrogen_bonds_accepted": 0}, {"atoms": "Si2–F1", "group": "F", "length_ang": 1.648, "bond_order": 0.58, "charge": -0.61, "hydrogen_bonds_accepted": 0, "angle_from_the_leaving_atom": 88}, {"atoms": "Si2–F3", "group": "F", "length_ang": 1.65, "bond_order": 0.56, "charge": -0.6, "hydrogen_bonds_accepted": 0, "angle_from_the_leaving_atom": 88}, {"atoms": "Si2–F4", "group": "F", "length_ang": 1.689, "bond_order": 0.53, "charge": -0.64, "hydrogen_bonds_accepted": 0, "angle_from_the_leaving_atom": 175}, {"atoms": "Si2–O7", "group": "OH", "length_ang": 1.646, "bond_order": 0.76, "charge": -0.95, "hydrogen_bonds_accepted": 0, "angle_from_the_leaving_atom": 94}], "other_changing_bonds": [{"atoms": "N5–H17", "length_ang": 1.22, "bond_order": 0.5}, {"atoms": "O9–H17", "length_ang": 1.306, "bond_order": 0.35}], "other_imaginary_modes_counted_as_real_per_cm": ["20i"]}, {"point": "intermediate 2", "what": "an adduct", "molecules": "Si₂H₆NOF₃ + OH⁻ + H₂O", "free_energy_at_25_C_kJ_per_mol": {"ωB97M-V": -26.4, "PBE0-D3(BJ)": -26.4, "r²SCAN-D4": -33.4, "LC-ωPBE-D3(BJ)": -27.5, "CCSD(T)": -20.9, "ωB97M-V in C-PCM": -34.8}, "energy_without_thermal_terms_by_ωB97M-V_kJ_per_mol": -89.7, "centre": "Si2", "centre's_charge": 1.99, "centre's_neighbours": [{"atoms": "Si2–N5", "group": "NH₂(Si), which leaves", "length_ang": 2.01, "bond_order": 0.41, "charge": -0.97, "hydrogen_bonds_accepted": 0}, {"atoms": "Si2–F1", "group": "F", "length_ang": 1.638, "bond_order": 0.58, "charge": -0.61, "hydrogen_bonds_accepted": 0, "angle_from_the_leaving_atom": 86}, {"atoms": "Si2–F3", "group": "F", "length_ang": 1.678, "bond_order": 0.54, "charge": -0.64, "hydrogen_bonds_accepted": 0, "angle_from_the_leaving_atom": 174}, {"atoms": "Si2–F4", "group": "F", "length_ang": 1.643, "bond_order": 0.57, "charge": -0.6, "hydrogen_bonds_accepted": 0, "angle_from_the_leaving_atom": 86}, {"atoms": "Si2–O7", "group": "OH", "length_ang": 1.62, "bond_order": 0.83, "charge": -0.99, "hydrogen_bonds_accepted": 0, "angle_from_the_leaving_atom": 91}]}, {"point": "saddle 3", "what": "Between the two ends of its descents, Si2–N5 breaks and H14 moves from O7 to O9.", "unstable_mode_per_cm": "286i", "that_mode_mostly_changes": ["O9–H14", "O7–H14"], "free_energy_at_25_C_kJ_per_mol": {"ωB97M-V": -28.6, "PBE0-D3(BJ)": -29.6, "r²SCAN-D4": -36.9, "LC-ωPBE-D3(BJ)": -30.2, "CCSD(T)": -22.2, "ωB97M-V in C-PCM": -33.5}, "energy_without_thermal_terms_by_ωB97M-V_kJ_per_mol": -89.4, "note": "By ωB97M-V, with the thermal terms, it lies under a neighbouring minimum, and so is no barrier from that side.", "centre": "Si2", "centre's_charge": 1.98, "centre's_neighbours": [{"atoms": "Si2–N5", "group": "NH₂(Si), which leaves", "length_ang": 2.031, "bond_order": 0.4, "charge": -0.96, "hydrogen_bonds_accepted": 0}, {"atoms": "Si2–F1", "group": "F", "length_ang": 1.641, "bond_order": 0.58, "charge": -0.61, "hydrogen_bonds_accepted": 0, "angle_from_the_leaving_atom": 85}, {"atoms": "Si2–F3", "group": "F", "length_ang": 1.679, "bond_order": 0.54, "charge": -0.64, "hydrogen_bonds_accepted": 0, "angle_from_the_leaving_atom": 172}, {"atoms": "Si2–F4", "group": "F", "length_ang": 1.643, "bond_order": 0.57, "charge": -0.6, "hydrogen_bonds_accepted": 0, "angle_from_the_leaving_atom": 86}, {"atoms": "Si2–O7", "group": "OH", "length_ang": 1.61, "bond_order": 0.86, "charge": -1.01, "hydrogen_bonds_accepted": 0, "angle_from_the_leaving_atom": 91}], "other_changing_bonds": [{"atoms": "O7–H14", "length_ang": 1.115, "bond_order": 0.52}, {"atoms": "O9–H14", "length_ang": 1.328, "bond_order": 0.33}]}, {"point": "the products' complex", "molecules": "SiH₂O₂F₃⁻ + SiH₅N + H₂O", "free_energy_at_25_C_kJ_per_mol": {"ωB97M-V": -107.8, "PBE0-D3(BJ)": -98.0, "r²SCAN-D4": -106.6, "LC-ωPBE-D3(BJ)": -102.8, "CCSD(T)": -103.3, "ωB97M-V in C-PCM": -116.8}, "energy_without_thermal_terms_by_ωB97M-V_kJ_per_mol": -179.5, "centre": "Si2", "centre's_charge": 1.98, "centre's_neighbours": [{"atoms": "Si2–N5", "group": "NH₂(Si), which leaves", "length_ang": 3.868, "bond_order": 0, "charge": -1.01, "hydrogen_bonds_accepted": 1}, {"atoms": "Si2–F1", "group": "F", "length_ang": 1.713, "bond_order": 0.49, "charge": -0.66, "hydrogen_bonds_accepted": 0}, {"atoms": "Si2–F3", "group": "F", "length_ang": 1.718, "bond_order": 0.48, "charge": -0.65, "hydrogen_bonds_accepted": 1}, {"atoms": "Si2–F4", "group": "F", "length_ang": 1.653, "bond_order": 0.57, "charge": -0.61, "hydrogen_bonds_accepted": 0}, {"atoms": "Si2–O7", "group": "OH", "length_ang": 1.658, "bond_order": 0.73, "charge": -0.95, "hydrogen_bonds_accepted": 0}, {"atoms": "Si2–O8", "group": "OH", "length_ang": 1.674, "bond_order": 0.7, "charge": -0.93, "hydrogen_bonds_accepted": 0}]}], "barrier": {"at_25_C_kJ_per_mol": {"ωB97M-V": 63.8, "PBE0-D3(BJ)": 52.2, "r²SCAN-D4": 49.3, "LC-ωPBE-D3(BJ)": 57.9, "CCSD(T)": 64.4, "ωB97M-V in C-PCM": 64.0}, "range_over_the_methods_kJ_per_mol": 15.1, "that_range_as_percent_of_ωB97M-V's_barrier": 24, "by_ωB97M-V_it_runs": "from intermediate 1 to saddle 2", "its_parts_by_ωB97M-V_kJ_per_mol": {"energy_in_a_vacuum": 89.5, "the_continuum": -12.8, "zero_point_energy": -12.8, "thermal_enthalpy": -1.7, "minus_T_times_entropy": 1.5}, "the_same_rise_by_the_structures'_B3LYP-D4_kJ_per_mol": 60.8}, "rates": [{"celsius": 25, "barrier_by_ωB97M-V_kJ_per_mol": 63.8, "log10_of_the_rate_per_second_with_1_mol_per_L_of_etchant": {"ωB97M-V": 1.6, "PBE0-D3(BJ)": 3.6, "r²SCAN-D4": 4.2, "LC-ωPBE-D3(BJ)": 2.7, "CCSD(T)": 1.5, "ωB97M-V in C-PCM": 1.6}}, {"celsius": 80, "barrier_by_ωB97M-V_kJ_per_mol": 64.3, "log10_of_the_rate_per_second_with_1_mol_per_L_of_etchant": {"ωB97M-V": 3.4, "PBE0-D3(BJ)": 5.1, "r²SCAN-D4": 5.5, "LC-ωPBE-D3(BJ)": 4.2, "CCSD(T)": 3.3, "ωB97M-V in C-PCM": 3.3}}], "another_path": {"mechanism": "associative: the centre takes a new group, and the bond breaks afterwards", "points": ["the reactants' complex", "saddle 1", "intermediate 1", {"point": "saddle 4", "what": "Between the two ends of its descents, H14 moves from O7 to O9 and H17 moves from O9 to N5.", "unstable_mode_per_cm": "664i", "that_mode_mostly_changes": ["O9–H17", "N5–H17"], "free_energy_at_25_C_kJ_per_mol": {"ωB97M-V": -16.6, "PBE0-D3(BJ)": -20.0, "r²SCAN-D4": -27.6, "LC-ωPBE-D3(BJ)": -19.6, "CCSD(T)": -12.2, "ωB97M-V in C-PCM": -24.2}, "energy_without_thermal_terms_by_ωB97M-V_kJ_per_mol": -75.1, "centre": "Si2", "centre's_charge": 1.98, "centre's_neighbours": [{"atoms": "Si2–N5", "group": "NH₂(Si), which leaves", "length_ang": 1.925, "bond_order": 0.5, "charge": -1.04, "hydrogen_bonds_accepted": 0}, {"atoms": "Si2–F1", "group": "F", "length_ang": 1.648, "bond_order": 0.57, "charge": -0.6, "hydrogen_bonds_accepted": 0, "angle_from_the_leaving_atom": 88}, {"atoms": "Si2–F3", "group": "F", "length_ang": 1.687, "bond_order": 0.54, "charge": -0.64, "hydrogen_bonds_accepted": 0, "angle_from_the_leaving_atom": 175}, {"atoms": "Si2–F4", "group": "F", "length_ang": 1.645, "bond_order": 0.58, "charge": -0.61, "hydrogen_bonds_accepted": 0, "angle_from_the_leaving_atom": 88}, {"atoms": "Si2–O7", "group": "OH", "length_ang": 1.645, "bond_order": 0.76, "charge": -0.92, "hydrogen_bonds_accepted": 1, "angle_from_the_leaving_atom": 93}], "other_changing_bonds": [{"atoms": "N5–H17", "length_ang": 1.193, "bond_order": 0.54}, {"atoms": "O7–H14", "length_ang": 1.021, "bond_order": 0.66}, {"atoms": "O9–H14", "length_ang": 1.578, "bond_order": 0.18}, {"atoms": "O9–H17", "length_ang": 1.348, "bond_order": 0.32}]}, {"point": "intermediate 3", "what": "an adduct", "molecules": "Si₂H₅NOF₃⁻ + 2 H₂O", "free_energy_at_25_C_kJ_per_mol": {"ωB97M-V": -46.6, "PBE0-D3(BJ)": -40.6, "r²SCAN-D4": -47.8, "LC-ωPBE-D3(BJ)": -44.7, "CCSD(T)": -41.4, "ωB97M-V in C-PCM": -51.3}, "energy_without_thermal_terms_by_ωB97M-V_kJ_per_mol": -111.7, "centre": "Si2", "centre's_charge": 1.95, "centre's_neighbours": [{"atoms": "Si2–N5", "group": "NH₂(Si), which leaves", "length_ang": 2.101, "bond_order": 0.34, "charge": -0.95, "hydrogen_bonds_accepted": 0}, {"atoms": "Si2–F1", "group": "F", "length_ang": 1.648, "bond_order": 0.56, "charge": -0.6, "hydrogen_bonds_accepted": 0, "angle_from_the_leaving_atom": 83}, {"atoms": "Si2–F3", "group": "F", "length_ang": 1.688, "bond_order": 0.54, "charge": -0.64, "hydrogen_bonds_accepted": 0, "angle_from_the_leaving_atom": 169}, {"atoms": "Si2–F4", "group": "F", "length_ang": 1.644, "bond_order": 0.57, "charge": -0.61, "hydrogen_bonds_accepted": 0, "angle_from_the_leaving_atom": 83}, {"atoms": "Si2–O7", "group": "O", "length_ang": 1.581, "bond_order": 0.97, "charge": -1.09, "hydrogen_bonds_accepted": 2, "angle_from_the_leaving_atom": 91}], "imaginary_modes_counted_as_real_per_cm": ["64i"]}, {"point": "saddle 5", "what": "Between the two ends of its descents, Si2–N5 breaks.", "unstable_mode_per_cm": "167i", "that_mode_mostly_changes": ["Si2–N5"], "free_energy_at_25_C_kJ_per_mol": {"ωB97M-V": -49.2, "PBE0-D3(BJ)": -42.1, "r²SCAN-D4": -49.8, "LC-ωPBE-D3(BJ)": -44.6, "CCSD(T)": -44.0, "ωB97M-V in C-PCM": -55.6}, "energy_without_thermal_terms_by_ωB97M-V_kJ_per_mol": -111.4, "note": "By ωB97M-V, with the thermal terms, it lies under a neighbouring minimum, and so is no barrier from that side.", "centre": "Si2", "centre's_charge": 1.97, "centre's_neighbours": [{"atoms": "Si2–N5", "group": "NH₂(Si), which leaves", "length_ang": 2.303, "bond_order": 0.25, "charge": -0.96, "hydrogen_bonds_accepted": 0}, {"atoms": "Si2–F1", "group": "F", "length_ang": 1.668, "bond_order": 0.55, "charge": -0.63, "hydrogen_bonds_accepted": 0, "angle_from_the_leaving_atom": 169}, {"atoms": "Si2–F3", "group": "F", "length_ang": 1.631, "bond_order": 0.59, "charge": -0.6, "hydrogen_bonds_accepted": 0, "angle_from_the_leaving_atom": 80}, {"atoms": "Si2–F4", "group": "F", "length_ang": 1.633, "bond_order": 0.58, "charge": -0.6, "hydrogen_bonds_accepted": 0, "angle_from_the_leaving_atom": 81}, {"atoms": "Si2–O8", "group": "O", "length_ang": 1.571, "bond_order": 1.0, "charge": -1.09, "hydrogen_bonds_accepted": 2, "angle_from_the_leaving_atom": 88}]}, "the products' complex"], "barrier_at_25_C_kJ_per_mol": {"ωB97M-V": 69.5, "PBE0-D3(BJ)": 58.6, "r²SCAN-D4": 55.1, "LC-ωPBE-D3(BJ)": 63.9, "CCSD(T)": 69.9, "ωB97M-V in C-PCM": 71.7}}, "net_reaction": {"about": "That bond's reaction with the neutral reagent, between separate molecules in the continuum with no explicit water, each at 1 mol/L but for water, which is pure. Against eight measured equilibria, ωB97M-V's net reactions are 28 kJ/mol (109%) too favourable for the four in which HF replaces a borate's OH, and 6 (47%) off on average for the rest.", "smiles": "F[Si](F)(F)N[SiH3] + O >> N[SiH3] + O[Si](F)(F)F", "free_energy_at_25_C_kJ_per_mol": {"ωB97M-V": -30.4, "PBE0-D3(BJ)": -28.5, "r²SCAN-D4": -34.3, "LC-ωPBE-D3(BJ)": -26.5, "CCSD(T)": -30.7, "ωB97M-V in C-PCM": -35.9}, "energy_without_thermal_terms_by_ωB97M-V_kJ_per_mol": -14.7}, "other_saddles_or_held_points": {"about": "These are the structures' own B3LYP-D4 energies, with no thermal terms, above the reactants' complex. None is on the paths above.", "list": [{"between": ["the products' complex", "an adduct"], "is_a_saddle": true, "energy_kJ_per_mol": -61.3, "changing_bonds_ang": ["Si–N 2.79"]}, {"between": ["intermediate 3", "intermediate 2"], "is_a_saddle": true, "energy_kJ_per_mol": -15.6, "changing_bonds_ang": ["O–H 1.13", "O–H 1.31"]}, {"between": ["an adduct", "an adduct"], "is_a_saddle": true, "energy_kJ_per_mol": -7.8, "changing_bonds_ang": ["N–H 1.27", "O–H 1.25", "O–H 1.48", "O–H 1.05"]}, {"between": ["intermediate 1", "an adduct"], "is_a_saddle": true, "energy_kJ_per_mol": -6.2, "changing_bonds_ang": ["Si–O 1.96", "N–H 1.27", "O–H 1.04", "O–H 1.49", "O–H 1.25"]}]}, "starts_in_the_search": 9007, "series": ["Si–NHSiH₃, with NH₂ or F on the centre, in which what changes is the number of F groups on the centre", "Si–NHSiH₃, with OH or F on the centre, in which what changes is the number of F groups on the centre", "SiF–NHSiH₃, with F or NHSiH₃ on the centre, in which what changes is the number of NHSiH₃ groups on the centre", "SiF₃ bound to N, in which what changes is the group that leaves", "SiF₃ bound to SiH₃ through a bridge, in which what changes is the bridge", "SiF₃–NHSiH₃ with each etchant"], "structures_ang": {"the separate cluster": ["F -2.493 -0.786 0.443", "Si -0.960 -1.150 0.191", "F -0.866 -1.523 -1.352", "F -0.737 -2.488 1.025", "N 0.131 0.044 0.590", "Si 0.981 1.204 -0.412", "H 0.312 0.137 1.595", "H 0.671 2.580 0.040", "H 0.517 0.998 -1.800", "H 2.444 0.985 -0.320"], "the reactants' complex": ["F 1.976 -2.540 1.297", "Si 1.014 -1.251 1.464", "F -0.418 -1.922 1.782", "F 1.461 -0.697 2.916", "N 0.964 -0.189 0.245", "Si 2.110 0.672 -0.654", "O -1.114 -0.962 -1.452", "O -0.998 1.763 1.039", "O -3.062 0.769 -0.641", "H -0.811 -0.814 -2.360", "H 3.263 -0.153 -1.128", "H 2.710 1.824 0.087", "H 1.477 1.250 -1.875", "H -0.344 -0.695 -0.871", "H -0.308 1.102 0.782", "H -1.781 1.491 0.514", "H -3.726 0.249 -0.164", "H -2.412 0.102 -0.982"], "saddle 1": ["F 2.374 -0.589 -2.211", "Si 1.717 -0.925 -0.780", "F 1.241 -2.441 -0.950", "F 2.991 -0.966 0.183", "N 0.547 0.216 -0.488", "Si 0.070 1.571 -1.467", "O -1.129 -0.106 1.659", "O -3.174 0.033 0.049", "O 0.801 -1.819 1.860", "H -1.078 0.635 2.279", "H -0.715 2.483 -0.604", "H -0.770 1.172 -2.626", "H 1.261 2.282 -1.994", "H -2.386 0.017 0.693", "H -3.195 0.935 -0.300", "H -0.071 0.101 0.369", "H 0.036 -1.150 1.888", "H 1.480 -1.447 2.440"], "intermediate 1": ["F 0.769 -1.654 -1.291", "Si 0.488 -1.251 0.368", "F 0.245 -0.874 2.009", "F 0.640 -2.846 0.755", "N -1.068 -0.612 -0.067", "Si -1.877 -0.834 -1.586", "O 1.916 -0.360 0.405", "O 1.886 2.187 1.403", "O -0.524 2.379 -0.042", "H -0.707 1.419 -0.098", "H -2.005 -2.256 -2.001", "H -3.250 -0.287 -1.424", "H -1.216 -0.093 -2.688", "H -1.678 -0.392 0.721", "H 1.750 2.156 2.362", "H 1.950 1.241 1.123", "H 2.382 -0.344 -0.444", "H 0.299 2.421 0.493"], "saddle 2": ["F -1.419 -2.384 -1.395", "Si -1.623 -1.300 -0.170", "F -2.360 0.137 -0.509", "F -3.139 -1.979 0.137", "N 0.043 -0.504 -0.686", "Si 0.084 0.995 -1.626", "O -1.116 -1.622 1.363", "O 1.685 2.306 1.895", "O 1.174 -0.284 1.551", "H 0.598 -1.219 -1.170", "H -0.779 0.914 -2.828", "H 1.486 1.212 -2.061", "H -0.337 2.118 -0.763", "H 1.768 2.669 1.001", "H 1.511 1.328 1.758", "H -0.233 -1.228 1.607", "H 0.672 -0.345 0.348", "H 1.985 -0.813 1.548"], "intermediate 2": ["F 1.158 -2.579 -1.326", "Si 1.101 -0.951 -1.501", "F 2.328 -0.998 -2.644", "F 0.052 -0.403 -2.642", "N -0.490 -1.020 -0.274", "Si -1.824 0.149 -0.548", "O 1.885 0.044 -0.492", "O -0.450 2.397 2.335", "O 0.875 0.212 1.780", "H -0.859 -1.977 -0.259", "H -1.224 1.473 -0.803", "H -2.658 0.190 0.674", "H -2.631 -0.322 -1.692", "H 1.511 0.158 0.498", "H 0.086 1.561 2.132", "H -0.239 3.006 1.612", "H -0.098 -0.834 0.682", "H 1.476 -0.107 2.467"], "saddle 3": ["F 0.447 -2.279 -1.813", "Si 1.084 -0.823 -1.404", "F 2.202 -0.947 -2.652", "F 0.377 0.471 -2.128", "N -0.457 -0.732 -0.085", "Si -2.019 -0.026 -0.606", "O 2.160 -0.631 -0.222", "O -0.237 2.435 1.940", "O 1.349 0.318 1.874", "H -0.601 -1.690 0.254", "H -1.860 1.439 -0.674", "H -3.049 -0.381 0.397", "H -2.376 -0.604 -1.918", "H 1.828 -0.239 0.768", "H 0.361 1.627 1.927", "H -0.425 2.618 1.008", "H -0.071 -0.228 0.742", "H 1.287 -0.328 2.592"], "the products' complex": ["F -1.166 3.080 -0.481", "Si -1.035 1.459 -1.018", "F -0.995 -0.185 -1.519", "F -1.823 0.971 0.351", "N 0.184 -1.799 0.674", "Si 0.197 -1.024 2.230", "O 0.619 1.564 -0.949", "O -1.933 1.806 -2.387", "O 2.134 -0.796 -1.076", "H -0.482 -1.434 -0.014", "H 1.131 -1.794 3.089", "H -1.124 -0.968 2.913", "H 0.694 0.363 2.075", "H 1.118 0.730 -1.097", "H 2.983 -0.654 -0.632", "H -2.181 2.740 -2.447", "H 1.556 -1.240 -0.397", "H 0.124 -2.819 0.686"], "saddle 4": ["F -1.460 -1.220 0.524", "Si -0.818 -0.301 -0.683", "F -2.374 0.055 -1.226", "F -0.507 -1.033 -2.124", "N 0.930 -0.860 -0.100", "Si 1.129 -2.287 0.933", "O -0.482 1.288 -0.425", "O -2.216 3.374 -0.756", "O 1.755 1.330 0.849", "H 1.522 -0.961 -0.933", "H 0.392 -3.452 0.395", "H 2.576 -2.612 0.977", "H 0.660 -1.954 2.294", "H 0.383 1.476 0.084", "H -2.878 3.080 -1.399", "H -1.611 2.600 -0.651", "H 1.400 0.097 0.437", "H 1.599 1.379 1.804"], "intermediate 3": ["F 1.900 -0.704 -1.099", "Si 0.893 0.584 -0.897", "F 1.070 1.002 -2.523", "F 1.680 1.952 -0.436", "N 1.087 0.086 1.134", "Si 0.833 -1.635 1.556", "O -0.679 0.438 -0.814", "O -2.289 0.775 -2.852", "O -2.150 0.013 1.303", "H 2.017 0.390 1.445", "H 0.303 -1.734 2.935", "H 2.158 -2.287 1.479", "H -0.107 -2.250 0.601", "H -1.581 0.194 0.490", "H -1.628 0.655 -2.098", "H -1.746 0.973 -3.629", "H -2.184 0.857 1.776", "H 0.423 0.691 1.629"], "saddle 5": ["F 1.226 2.112 1.769", "Si 0.756 0.644 1.133", "F 0.636 -0.060 2.599", "F 2.218 0.364 0.463", "N 0.455 -1.546 0.486", "Si 0.921 -1.909 -1.181", "O -1.468 3.468 0.091", "O -0.506 1.020 0.276", "O -2.225 -0.543 -0.941", "H 0.966 -2.125 1.159", "H 0.725 -0.719 -2.034", "H 0.128 -3.037 -1.730", "H 2.353 -2.285 -1.155", "H -0.879 4.053 0.589", "H -1.064 2.553 0.191", "H -1.558 0.062 -0.492", "H -2.145 -0.346 -1.885", "H -0.541 -1.706 0.661"]}, "run_times": ["search by a learned potential (OrbMol-v2) plus a model of solvation, 2 runs (8 to 18 atoms): 162 to 1,251 s each on 16 vCPUs (AMD EPYC).", "convergence of saddles, with the descents to their ends, by B3LYP-D4 in C-PCM water, in PySCF, 10 runs (18 atoms): 247 to 645 s each on 8 vCPUs (AMD EPYC).", "relaxation of the lowest candidates by B3LYP-D4 in C-PCM water, in PySCF, 6 runs (18 atoms): 24 to 357 s each on 8 vCPUs (AMD EPYC, Intel Xeon).", "vibrations by B3LYP-D4 in C-PCM water, in PySCF, 10 runs (18 atoms): 204 to 314 s each on 16 vCPUs (AMD EPYC).", "def2-TZVPD single points in PySCF, in four functionals in SMD water, and in ωB97M-V also in C-PCM and a vacuum, 16 runs (3 to 18 atoms): 18 to 413 s each on 4 vCPUs (AMD EPYC, Intel Xeon).", "search by a learned potential (OrbMol-v2) plus a model of solvation, 4 runs (3 to 10 atoms): 10 to 213 s each on 4 vCPUs (AMD EPYC).", "relaxation of the lowest candidates by B3LYP-D4 in C-PCM water, in PySCF, 5 runs (3 to 10 atoms): 16 to 163 s each on 4 vCPUs (AMD EPYC).", "vibrations by B3LYP-D4 in C-PCM water, in PySCF, 5 runs (3 to 10 atoms): 7 to 110 s each on 4 vCPUs (AMD EPYC)."]}